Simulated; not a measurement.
{"formula": "KLa2AgS4", "space_group": "Cmcm", "property": "effective masses", "method": {"name": "r²SCAN+rVV10 without spin–orbit coupling or phonons, as the bare bands' conductivity masses, averaged over each edge's carriers at 300 K", "program": "The DFT code and BoltzTraP2 26.3.1", "known_error": "In our tests against HSE06 with spin–orbit coupling, r²SCAN's mean masses were 8% off for the electrons of 12 semiconductors and 13% off for the holes of nine, which were mostly too light."}, "notes": ["A carrier's mass is the harmonic mean over directions.", "The distance to the next band is the least at one k-point, among the states within 0.1 eV of the edge.", "Coordinates of k are in the reciprocal axes of the conventional cell.", "The remaining notes are on the crystal's structure and ground state.", "r²SCAN+rVV10 puts Cu's and Ag's filled d levels too high, so such a compound's gap is typically 0.6 to 1.1 eV too narrow, and can close."], "values": {"electron_mass_mₑ": 0.95, "electron_masses_by_direction_mₑ": {"along a": 0.48, "along b": 1.1, "along c": 6.5}, "electron_density_of_states_mass_mₑ": 1.4, "effective_density_of_conduction_states_at_300_K_per_cm3": 4.3e+19, "conduction_bottom_at": "zone-boundary point k = (0, 1, 0)", "distance_to_the_next_conduction_band_eV": 0.0, "hole_mass_mₑ": 1.1, "hole_masses_by_direction_mₑ": {"along a": 0.45, "along c": 2.1, "along b": 18}, "hole_density_of_states_mass_mₑ": 1.9, "effective_density_of_valence_states_at_300_K_per_cm3": 6.5e+19, "valence_top_at": "Γ", "distance_to_the_next_valence_band_eV": 0.03}, "structure": {"cell": {"a": 4.219, "b": 13.938, "c": 14.466}, "sites": [["K", "4c", 0, 0.1135, 0.25], ["Ag", "4c", 0, 0.8413, 0.25], ["La", "8f", 0, 0.3674, 0.0644], ["S", "4a", 0, 0, 0], ["S", "4c", 0, 0.4434, 0.25], ["S", "8f", 0, 0.2653, 0.6086]], "relaxed_in": "r²SCAN+rVV10", "starting_structure": "a calculated one from the Alexandria database"}, "ground_state": {"method": "r²SCAN+rVV10", "program": "dft", "energy_above_hull_meV_per_atom": 19, "magnetic_order": "none"}, "run_times": {"this_property": ["r²SCAN+rVV10 single point with band energies, 6 runs (16 atoms, 24 k-points): from 7 s (bands at 40 k-points) to 27 s (bands at 320 k-points) on 16 vCPUs (AMD EPYC), summing to 2.0 min.", "BoltzTraP2, band interpolation and Boltzmann transport (16 atoms, 6 bands, 463 irreducible k-points): 17 s on 4 vCPUs (AMD EPYC).", "Together these used 33 vCPU-minutes."]}}